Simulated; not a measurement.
{"formula": "ZnAlAsS", "space_group": "R3m", "property": "point defect", "of": {"defect": "Mn on Zn's site"}, "method": {"name": "HSE06 supercell at one k-point, with the atoms held where r²SCAN left them after a search in PBEsol, and corrected for its size", "program": "VASP 6.6.1, with our DFT code for the band gap and the permittivities, and pydefect 0.10.1 for the correction", "known_error": "Twelve levels of V to Ni in five semiconductors, none an oxide or halide, lay 0.2 eV too near the valence band on average and up to 0.75."}, "notes": ["Charges from +3 to −3 were calculated, in a supercell of 48 atoms whose images lie 10.4 Å apart. There, at one mean-value k-point, away from Γ, VASP relaxed 38 defect structures with PBEsol, and then, with r²SCAN, the best at each charge that the defect held. A relaxation stops, often at its first step in the second functional, once it is predicted to gain under 4 meV more in the first or 8 meV in the second, and that gain is counted. One that runs out of steps may have up to 50 meV left. The size correction (after Kumagai and Oba) uses a static permittivity of 9.5 to 9.9 by axis.", "VASP then ran HSE06 on five of the defect's structures and on the perfect cell, with the atoms held. Those are the states that were stable in r²SCAN or might become so, with any other spin that lay lowest in PBEsol but that neither of the two could hold, and the hybrid hasn't tested any other charge. The valence-band top is the perfect cell's highest level, moved by r²SCAN's step from its k-point to the true top, and the gap of 2.3 eV is HSE06's by our DFT code.", "Where Mn has a partly filled d or f shell, its levels are less sure, since its structures and spins come from semilocal functionals, and a hybrid too can misplace such a shell.", "Only the nearest neighbours are listed, so longer bonds may be left out.", "The remaining notes are on the crystal's structure and ground state.", "The gap in r²SCAN is typically 20 to 30% too narrow, by our tests."], "values": {"host_band_gap_eV": 2.27, "stable_charges": [0], "transition_levels": []}, "structure": {"cell": {"a": 3.932, "c": 19.068}, "sites": [["Zn", "3a", 0, 0, 0], ["Al", "3a", 0, 0, 0.4972], ["As", "3a", 0, 0, 0.8733], ["S", "3a", 0, 0, 0.3762]], "relaxed_in": "r²SCAN", "starting_structure": "a calculated one from the Alexandria database"}, "ground_state": {"method": "r²SCAN", "program": "our DFT code", "energy_above_hull_meV_per_atom": 3, "magnetic_order": "none"}, "notes_on_the_results": {"notes": ["The defect is neutral at every Fermi level, with no level found in the gap. No positive state was found to be stable in the gap. No negative state was found to be stable in the gap.", "Counting from the valence-band top, the study from r²SCAN's energies, in the same gap, has no level in the gap.", "At a charge of 0, with five unpaired electrons and 98% of the atoms' spin on one Mn, it has 3 S at 2.45 Å and 1 As at 2.53 Å, where Zn had 3 S at 2.41 Å and 1 As at 2.42 Å.", "In HSE06 some of the charge is in a band at a charge of +3, +2 and +1, so those are left out."]}, "run_times": {"this_property": ["Our DFT code, r²SCAN single point (4 atoms, 108 k-points): 5 s on 4 vCPUs (AMD EPYC).", "Our DFT code, HSE06 single point (4 atoms, 108 k-points): 8 s on 16 vCPUs (AMD EPYC).", "Our DFT code, r²SCAN single point with band energies (4 atoms, 256 k-points, bands at 4 k-points): 6 s on 4 vCPUs (AMD EPYC).", "Our DFT code, r²SCAN DFPT Γ-point phonons, permittivity and Born charges with their ground state (4 atoms, 196 k-points, further k-points of its own for the field's response): 27 s on 4 vCPUs (AMD EPYC).", "pydefect, finite-size charge corrections, 47 runs: 2 to 3 s each on 4 vCPUs, summing to 98 s.", "Its runs, timed or not, include those on the perfect crystal, and the semilocal search for the defect's structures."]}}